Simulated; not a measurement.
{"formula": "Na2ZnGeO4", "space_group": "Pc", "property": "infrared spectrum", "method": {"name": "r²SCAN, from the harmonic vibrations at Γ and the Born charges", "program": "dft", "known_error": "In our tests of r²SCAN on 200 measured infrared and Raman lines of 41 crystals, half of the frequencies were within 1.6% and nine in ten within 7%, soft ones worst, but no intensity was compared with a measurement."}, "notes": ["By symmetry, the optical modes are 22A′ + 23A″, seen in both Raman and infrared spectra.", "Only a few kinds of bond are examined in naming a mode's motion, so it may also stretch others.", "The lines are at their harmonic, transverse frequencies. Stability away from Γ wasn't calculated. Intensities are areas, averaged over directions and for a mole of the formula as it's written. A relative one has the largest as 100. Brackets give the direction of the field that is absorbed. Only the main shares of the kinetic energy are given.", "The remaining notes are on the crystal's structure and ground state.", "The gap in r²SCAN is typically 20 to 30% too narrow, by our tests."], "caution": "Some of these results are doubtful; see the notes after them.", "structure": {"cell": {"a": 5.314, "b": 5.573, "c": 8.9, "beta": 126.57}, "sites": [["Na", "2a", 0, 0.1793, 0], ["Na", "2a", 0.2526, 0.3197, 0.7552], ["Zn", "2a", 0.5157, 0.1864, 0.5054], ["Ge", "2a", 0.7675, 0.3157, 0.2527], ["O", "2a", 0.1222, 0.2939, 0.2784], ["O", "2a", 0.4788, 0.1544, 0.0501], ["O", "2a", 0.658, 0.3795, 0.7268], ["O", "2a", 0.8331, 0.206, 0.4584]], "relaxed_in": "r²SCAN", "starting_structure": "a measured one from the Crystallography Open Database"}, "values": {"infrared_active_lines": 45, "strongest_line_cm-1": 710, "its_intensity_km_per_mol": 518, "total_intensity_km_per_mol": 3336, "highest_polar_longitudinal_frequency_cm-1": 796, "lines": [{"frequency_cm-1": 99, "symmetry": "A″ (∥ b)", "relative_intensity": 0, "raman_active": true, "kinetic_energy": "Zn 38%, O 28%, Ge 18%"}, {"frequency_cm-1": 101, "symmetry": "A′ (⊥ b)", "relative_intensity": 0, "raman_active": true, "kinetic_energy": "Zn 38%, O 23%, Na 21%"}, {"frequency_cm-1": 109, "symmetry": "A″ (∥ b)", "relative_intensity": 0, "raman_active": true, "kinetic_energy": "O 32%, Na 26%, Ge 22%"}, {"frequency_cm-1": 133, "symmetry": "A″ (∥ b)", "relative_intensity": 0, "raman_active": true, "kinetic_energy": "Zn 36%, Ge 29%, O 21%"}, {"frequency_cm-1": 142, "symmetry": "A′ (⊥ b)", "relative_intensity": 0, "raman_active": true, "kinetic_energy": "Na 46%, O 28%, Ge 20%"}, {"frequency_cm-1": 154, "symmetry": "A′ (⊥ b)", "relative_intensity": 0, "raman_active": true, "kinetic_energy": "Na 33%, Zn 31%, O 25%"}, {"frequency_cm-1": 157, "symmetry": "A″ (∥ b)", "relative_intensity": 0, "raman_active": true, "kinetic_energy": "Na 62%, O 18%"}, {"frequency_cm-1": 161, "symmetry": "A″ (∥ b)", "relative_intensity": 0, "raman_active": true, "kinetic_energy": "Na 57%, Zn 26%"}, {"frequency_cm-1": 176, "symmetry": "A″ (∥ b)", "relative_intensity": 0, "raman_active": true, "kinetic_energy": "Na 36%, O 36%, Zn 27%"}, {"frequency_cm-1": 176, "symmetry": "A′ (⊥ b)", "relative_intensity": 0, "raman_active": true, "kinetic_energy": "Zn 40%, Na 33%, O 21%"}, {"frequency_cm-1": 190, "symmetry": "A′ (⊥ b)", "relative_intensity": 3, "raman_active": true, "kinetic_energy": "Na 64%, Zn 27%"}, {"frequency_cm-1": 195, "symmetry": "A″ (∥ b)", "relative_intensity": 0, "raman_active": true, "kinetic_energy": "Na 55%, Zn 24%, O 21%"}, {"frequency_cm-1": 204, "symmetry": "A′ (⊥ b)", "relative_intensity": 0, "raman_active": true, "kinetic_energy": "Na 86%"}, {"frequency_cm-1": 207, "symmetry": "A″ (∥ b)", "relative_intensity": 10, "raman_active": true, "kinetic_energy": "Na 69%"}, {"frequency_cm-1": 212, "symmetry": "A′ (⊥ b)", "relative_intensity": 11, "raman_active": true, "kinetic_energy": "Na 45%, Ge 21%, Zn 18%"}, {"frequency_cm-1": 229, "symmetry": "A″ (∥ b)", "relative_intensity": 0, "raman_active": true, "kinetic_energy": "Na 36%, O 32%, Ge 25%"}, {"frequency_cm-1": 236, "symmetry": "A′ (⊥ b)", "relative_intensity": 26, "raman_active": true, "kinetic_energy": "Na 45%, O 23%, Zn 23%"}, {"frequency_cm-1": 242, "symmetry": "A′ (⊥ b)", "relative_intensity": 3, "raman_active": true, "kinetic_energy": "O 45%, Na 38%"}, {"frequency_cm-1": 249, "symmetry": "A′ (⊥ b)", "relative_intensity": 18, "raman_active": true, "kinetic_energy": "Na 66%, Ge 21%"}, {"frequency_cm-1": 252, "symmetry": "A″ (∥ b)", "relative_intensity": 12, "raman_active": true, "kinetic_energy": "Na 56%, Ge 20%"}, {"frequency_cm-1": 267, "symmetry": "A″ (∥ b)", "relative_intensity": 7, "raman_active": true, "kinetic_energy": "Na 54%, O 21%"}, {"frequency_cm-1": 277, "symmetry": "A″ (∥ b)", "relative_intensity": 5, "raman_active": true, "kinetic_energy": "Na 53%, O 29%"}, {"frequency_cm-1": 285, "symmetry": "A′ (⊥ b)", "relative_intensity": 3, "raman_active": true, "kinetic_energy": "Na 41%, O 39%"}, {"frequency_cm-1": 301, "symmetry": "A″ (∥ b)", "relative_intensity": 0, "raman_active": true, "kinetic_energy": "O 57%, Na 28%"}, {"frequency_cm-1": 301, "symmetry": "A′ (⊥ b)", "relative_intensity": 8, "raman_active": true, "kinetic_energy": "O 58%, Na 22%"}, {"frequency_cm-1": 312, "symmetry": "A′ (⊥ b)", "relative_intensity": 3, "raman_active": true, "kinetic_energy": "O 81%"}, {"frequency_cm-1": 331, "symmetry": "A″ (∥ b)", "relative_intensity": 5, "raman_active": true, "kinetic_energy": "O 84%"}, {"frequency_cm-1": 347, "symmetry": "A″ (∥ b)", "relative_intensity": 29, "raman_active": true, "kinetic_energy": "O 73%, Ge 17%"}, {"frequency_cm-1": 358, "symmetry": "A′ (⊥ b)", "relative_intensity": 10, "raman_active": true, "kinetic_energy": "O 75%, Ge 17%"}, {"frequency_cm-1": 386, "symmetry": "A″ (∥ b)", "relative_intensity": 21, "raman_active": true, "kinetic_energy": "O 83%"}, {"frequency_cm-1": 404, "symmetry": "A′ (⊥ b)", "relative_intensity": 14, "raman_active": true, "kinetic_energy": "O 95%"}, {"frequency_cm-1": 436, "symmetry": "A′ (⊥ b)", "relative_intensity": 43, "raman_active": true, "kinetic_energy": "O 78%"}, {"frequency_cm-1": 438, "symmetry": "A″ (∥ b)", "relative_intensity": 20, "raman_active": true, "kinetic_energy": "O 82%, Ge 15%"}, {"frequency_cm-1": 449, "symmetry": "A′ (⊥ b)", "relative_intensity": 33, "raman_active": true, "kinetic_energy": "O 86%"}, {"frequency_cm-1": 459, "symmetry": "A″ (∥ b)", "relative_intensity": 0, "raman_active": true, "kinetic_energy": "O 87%"}, {"frequency_cm-1": 470, "symmetry": "A′ (⊥ b)", "relative_intensity": 55, "raman_active": true, "kinetic_energy": "O 83%"}, {"frequency_cm-1": 510, "symmetry": "A″ (∥ b)", "relative_intensity": 1, "raman_active": true, "kinetic_energy": "O 87%"}, {"frequency_cm-1": 699, "symmetry": "A′ (⊥ b)", "relative_intensity": 25, "raman_active": true, "kinetic_energy": "O 84%, Ge 16%", "motion": "stretches Ge–O"}, {"frequency_cm-1": 710, "symmetry": "A″ (∥ b)", "relative_intensity": 100, "raman_active": true, "kinetic_energy": "O 84%, Ge 16%", "motion": "stretches Ge–O"}, {"frequency_cm-1": 711, "symmetry": "A′ (⊥ b)", "relative_intensity": 74, "raman_active": true, "kinetic_energy": "O 85%", "motion": "stretches Ge–O"}, {"frequency_cm-1": 722, "symmetry": "A′ (⊥ b)", "relative_intensity": 92, "raman_active": true, "kinetic_energy": "O 85%", "motion": "stretches Ge–O"}, {"frequency_cm-1": 722, "symmetry": "A″ (∥ b)", "relative_intensity": 1, "raman_active": true, "kinetic_energy": "O 85%, Ge 15%", "motion": "stretches Ge–O"}, {"frequency_cm-1": 757, "symmetry": "A″ (∥ b)", "relative_intensity": 0, "raman_active": true, "kinetic_energy": "O 95%", "motion": "stretches Ge–O"}, {"frequency_cm-1": 766, "symmetry": "A′ (⊥ b)", "relative_intensity": 2, "raman_active": true, "kinetic_energy": "O 100%", "motion": "stretches Ge–O"}, {"frequency_cm-1": 776, "symmetry": "A″ (∥ b)", "relative_intensity": 5, "raman_active": true, "kinetic_energy": "O 87%", "motion": "stretches Ge–O"}]}, "ground_state": {"method": "r²SCAN", "program": "dft", "energy_above_hull_meV_per_atom": 0, "magnetic_order": "none"}, "notes_on_the_results": {"notes": ["The second strongest line, at 722 cm⁻¹, is 92% as strong as the strongest, so a small error could make them change places.", "The Born charges, as means over directions and each element's atoms, are 1.05 for Na, 2.05 for Zn, 2.94 for Ge and −1.77 for O. A line's dipole needn't follow from the mean Born charges, since their principal values run from −2.54 to −1.26 for O."]}, "run_times": {"this_property": ["r²SCAN DFPT Γ-point phonons, permittivity and Born charges with their ground state (16 atoms, 48 k-points, further k-points of its own for the field's response): 1.8 min on 4 vCPUs (AMD EPYC 9R45)."]}}